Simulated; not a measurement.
{"material": "amorphous Ge₀.₈Si₀.₂O₂ on GaN", "family": "amorphous insulators on GaN and silicon carbide", "design": {"channel": "GaN", "host": "Ge", "guest": "Si", "share": 0.2, "nitrogen": 0}, "what": "one cell of amorphous Ge₀.₈Si₀.₂O₂", "formula": "Ge32O80Si8", "method": "Quenched from the melt with the learned potential PET-MAD, which also gave the vibrations, and relaxed with its cell in r²SCAN (our DFT code). The gap with vibrations is from one snapshot, so its difference from the gap at rest is noisy. A gap is at Γ. It passes over one filled level for every 20 anions, and up to as many empty ones that are spread over fewer than ten atoms. The optical permittivity is from r²SCAN in VASP.", "check_against_measurements": {"summary": "Barriers for holes were compared with 18 photoemission values from three groups, mostly of simple oxides on GaN. A change of insulator within one group's values was 0.63 eV off, against 1.03 eV for predicting no change, but among the metal oxides alone it was hardly better than predicting no change. Barriers for electrons failed the same check (1.6 eV off, no better than no change), and oxynitrides, the interface's own dipole and the other properties are unchecked.", "properties": {"barrier for holes": {"bar": "missed, with an error in a change of 0.63 eV, where 0.5 was allowed and predicting no change gives 1.03", "least_change_taken_as_resolved": "0.65 eV"}}, "failed": {"barrier for electrons": "an error in a change of 1.63 eV, against a bar of 0.50 and 1.60 for predicting no change"}}, "known_limit": "Against 12 measured cases on GaN and SiC, ten of this method's conduction edges were within about 0.8 eV, as often high as low. MgO's was about 3 eV too low, and that of an oxide of Al and Ti 1.5 eV too high. So a change in the barrier for electrons between insulators was no better than predicting none.", "caveats": ["By our own rule, a cell is partly crystallised if its cations' strongest Bragg peak is over half a perfect crystal's. Glassy ones have 0.15 to 0.4 of it, and some lie between.", "The hybrid's gaps of these glasses can miss those of real films by about 2 eV either way. Silica's is 9.9 eV against a measured 8.9 (Afanas'ev and Stesmans, 2000), and MgO's barriers on GaN are 2.3 eV for holes and 0.1 for electrons, against a measured 1.2 and 2.8 (Supardan and colleagues, 2019)."], "quench_ps": 14.1, "partly_crystallised": false, "density_g_cm3": 3.436, "optical_permittivity_zz": 2.505, "gap_ev": {"r2scan": 3.932, "hse06": 5.146, "dielectric_dependent_pbe0": 7.519, "dielectric_dependent_pbe0_with_vibrations": 7.029}, "cations": {"Ge": {"anions_around": 4.094, "median_bond_angstrom": 1.747}, "Si": {"anions_around": 4.0, "median_bond_angstrom": 1.624}}, "largest_force_left_ev_angstrom": 0.035, "structure_from_learned_potential": {"lattice_angstrom": [[12.3, 0.0, 0.0], [0.0, 12.3, 0.0], [0.0, 0.0, 12.3]], "sites_fractional": [["O", 0.8998, 0.5295, 0.8574], ["Ge", 0.3922, 0.1048, 0.2421], ["Si", 0.1947, 0.9811, 0.3597], ["Ge", 0.0408, 0.1486, 0.5038], ["O", 0.1053, 0.0479, 0.4289], ["O", 0.2901, 0.4837, 0.2666], ["O", 0.6069, 0.588, 0.7838], ["O", 0.5205, 0.1719, 0.7135], ["O", 0.3036, 0.0531, 0.3387], ["Ge", 0.343, 0.7296, 0.0793], ["O", 0.6469, 0.2337, 0.123], ["Ge", 0.9141, 0.4511, 0.9754], ["O", 0.9359, 0.0117, 0.8726], ["O", 0.5415, 0.3861, 0.7901], ["Si", 0.9001, 0.6468, 0.796], ["Ge", 0.3363, 0.6172, 0.2783], ["O", 0.9493, 0.8692, 0.2684], ["Ge", 0.0955, 0.5994, 0.4062], ["O", 0.7771, 0.5035, 0.3937], ["Ge", 0.8925, 0.0126, 0.009], ["O", 0.6997, 0.9494, 0.3034], ["O", 0.4979, 0.3921, 0.0857], ["O", 0.8246, 0.3224, 0.2675], ["O", 0.0224, 0.6716, 0.7498], ["O", 0.2727, 0.8748, 0.0452], ["O", 0.8159, 0.7061, 0.2111], ["Si", 0.7936, 0.0198, 0.3603], ["O", 0.4646, 0.7715, 0.0207], ["Si", 0.5445, 0.8749, 0.0055], ["O", 0.7367, 0.976, 0.6349], ["O", 0.877, 0.0818, 0.274], ["O", 0.6332, 0.6753, 0.3391], ["Ge", 0.725, 0.4234, 0.2904], ["O", 0.6555, 0.6047, 0.5538], ["O", 0.6414, 0.85, 0.9196], ["O", 0.5233, 0.9914, 0.5721], ["O", 0.2352, 0.6867, 0.989], ["O", 0.3527, 0.9975, 0.7075], ["Ge", 0.153, 0.8036, 0.9899], ["Si", 0.5812, 0.9354, 0.2472], ["O", 0.0028, 0.0094, 0.0981], ["O", 0.9432, 0.8862, 0.6769], ["O", 0.8448, 0.7171, 0.4345], ["Ge", 0.5406, 0.3045, 0.1884], ["Ge", 0.6716, 0.6617, 0.6821], ["O", 0.1447, 0.9489, 0.2425], ["Ge", 0.727, 0.6336, 0.4332], ["Ge", 0.9097, 0.7394, 0.3098], ["Si", 0.2723, 0.7673, 0.488], ["O", 0.9428, 0.0993, 0.5947], ["O", 0.2319, 0.6576, 0.41], ["O", 0.4214, 0.2439, 0.2375], ["O", 0.8247, 0.892, 0.0422], ["Ge", 0.4409, 0.0851, 0.6351], ["O", 0.9756, 0.2416, 0.4168], ["O", 0.0618, 0.8065, 0.0969], ["Ge", 0.6236, 0.8948, 0.5983], ["Ge", 0.7644, 0.7913, 0.9625], ["O", 0.3216, 0.3731, 0.5855], ["O", 0.5976, 0.3623, 0.3058], ["O", 0.4018, 0.7748, 0.4945], ["O", 0.3302, 0.0852, 0.1156], ["Ge", 0.159, 0.3616, 0.0545], ["Ge", 0.7868, 0.6017, 0.1235], ["O", 0.2658, 0.4529, 0.0379], ["Ge", 0.5172, 0.7472, 0.3995], ["Ge", 0.7318, 0.2384, 0.0079], ["O", 0.1765, 0.5276, 0.6664], ["O", 0.8076, 0.3568, 0.9825], ["O", 0.6215, 0.8166, 0.4816], ["O", 0.7556, 0.1372, 0.4183], ["O", 0.4037, 0.6003, 0.1298], ["O", 0.1331, 0.3358, 0.192], ["O", 0.7185, 0.6693, 0.0196], ["O", 0.4194, 0.235, 0.914], ["Ge", 0.2959, 0.4601, 0.6939], ["Ge", 0.1123, 0.6505, 0.6434], ["O", 0.8215, 0.1316, 0.0288], ["O", 0.4515, 0.5355, 0.922], ["O", 0.5997, 0.9084, 0.1195], ["O", 0.4681, 0.975, 0.9604], ["O", 0.1172, 0.0108, 0.7201], ["Ge", 0.019, 0.9333, 0.7889], ["O", 0.5221, 0.053, 0.2556], ["Ge", 0.5344, 0.2509, 0.8294], ["Ge", 0.3367, 0.9992, 0.0069], ["O", 0.6535, 0.2102, 0.8926], ["Ge", 0.1949, 0.3884, 0.3098], ["O", 0.8578, 0.9461, 0.4504], ["Ge", 0.287, 0.2693, 0.8713], ["O", 0.0431, 0.3944, 0.98], ["O", 0.2766, 0.4006, 0.8214], ["O", 0.6221, 0.7941, 0.7006], ["O", 0.102, 0.8434, 0.8655], ["Ge", 0.8586, 0.209, 0.3428], ["O", 0.9101, 0.5435, 0.0829], ["O", 0.14, 0.2207, 0.5746], ["Ge", 0.2403, 0.0536, 0.7702], ["O", 0.8693, 0.7513, 0.8739], ["O", 0.255, 0.1942, 0.7552], ["O", 0.211, 0.7481, 0.6059], ["O", 0.8122, 0.6463, 0.6991], ["Si", 0.0372, 0.91, 0.1786], ["O", 0.4459, 0.6224, 0.3609], ["O", 0.4111, 0.5407, 0.7105], ["Ge", 0.2685, 0.2572, 0.5246], ["O", 0.2898, 0.738, 0.2142], ["O", 0.2425, 0.0379, 0.9109], ["Ge", 0.8704, 0.9759, 0.5895], ["O", 0.3673, 0.1556, 0.5355], ["O", 0.1029, 0.4595, 0.392], ["O", 0.2032, 0.2467, 0.9828], ["Si", 0.5026, 0.5115, 0.803], ["O", 0.2491, 0.2817, 0.3848], ["O", 0.499, 0.8463, 0.2963], ["Ge", 0.4028, 0.4854, 0.0442], ["O", 0.7056, 0.4965, 0.1696], ["O", 0.2213, 0.8731, 0.4298], ["O", 0.0273, 0.6587, 0.2988], ["O", 0.0323, 0.6322, 0.5273]]}, "structure_after_r2scan": {"lattice_angstrom": [[12.02, -0.033, 0.097], [-0.033, 12.502, 0.353], [0.097, 0.353, 12.323]], "sites_fractional": [["O", 0.8921, 0.5375, 0.8538], ["Ge", 0.3945, 0.0981, 0.2426], ["Si", 0.1918, 0.976, 0.3613], ["Ge", 0.0404, 0.1402, 0.5014], ["O", 0.1013, 0.0364, 0.4341], ["O", 0.2945, 0.4839, 0.2707], ["O", 0.6157, 0.5774, 0.784], ["O", 0.5312, 0.1803, 0.7072], ["O", 0.3032, 0.0494, 0.3437], ["Ge", 0.3484, 0.7331, 0.0787], ["O", 0.6434, 0.2352, 0.1209], ["Ge", 0.9084, 0.4523, 0.9699], ["O", 0.9301, 0.0141, 0.8689], ["O", 0.5452, 0.3799, 0.8107], ["Si", 0.8982, 0.6578, 0.7958], ["Ge", 0.3453, 0.6141, 0.2774], ["O", 0.9457, 0.8689, 0.2681], ["Ge", 0.0997, 0.5962, 0.4138], ["O", 0.7641, 0.4894, 0.3995], ["Ge", 0.8921, 0.0149, 0.0071], ["O", 0.7116, 0.9476, 0.2873], ["O", 0.4853, 0.3887, 0.0789], ["O", 0.8211, 0.3208, 0.2684], ["O", 0.0239, 0.682, 0.7502], ["O", 0.2757, 0.8777, 0.0426], ["O", 0.832, 0.6983, 0.204], ["Si", 0.7994, 0.0137, 0.3545], ["O", 0.4748, 0.7799, 0.0255], ["Si", 0.5477, 0.8869, 0.9973], ["O", 0.7274, 0.9652, 0.6358], ["O", 0.89, 0.083, 0.2743], ["O", 0.6475, 0.6844, 0.3391], ["Ge", 0.7186, 0.4178, 0.292], ["O", 0.6566, 0.6036, 0.5567], ["O", 0.6478, 0.8614, 0.9127], ["O", 0.5128, 0.9934, 0.5746], ["O", 0.2386, 0.6943, 0.991], ["O", 0.3498, 0.0202, 0.7196], ["Ge", 0.1544, 0.8083, 0.9924], ["Si", 0.5884, 0.9398, 0.2368], ["O", 0.0063, 0.0105, 0.0925], ["O", 0.9401, 0.886, 0.6802], ["O", 0.8548, 0.6979, 0.433], ["Ge", 0.5343, 0.3029, 0.1838], ["Ge", 0.6674, 0.6632, 0.6803], ["O", 0.1443, 0.9529, 0.243], ["Ge", 0.7305, 0.6215, 0.434], ["Ge", 0.9158, 0.7353, 0.3069], ["Si", 0.2756, 0.76, 0.4844], ["O", 0.9323, 0.0943, 0.5893], ["O", 0.2394, 0.6503, 0.4153], ["O", 0.4147, 0.2363, 0.2337], ["O", 0.8272, 0.8918, 0.043], ["Ge", 0.4456, 0.0951, 0.6373], ["O", 0.9784, 0.2361, 0.4118], ["O", 0.0638, 0.8104, 0.1027], ["Ge", 0.6112, 0.8921, 0.5932], ["Ge", 0.7672, 0.7972, 0.9629], ["O", 0.2963, 0.383, 0.5843], ["O", 0.5879, 0.3558, 0.3013], ["O", 0.4074, 0.7723, 0.4858], ["O", 0.3398, 0.0739, 0.1165], ["Ge", 0.1541, 0.3694, 0.0576], ["Ge", 0.7878, 0.6014, 0.1221], ["O", 0.254, 0.4698, 0.0396], ["Ge", 0.5251, 0.7497, 0.3925], ["Ge", 0.7311, 0.2362, 0.0058], ["O", 0.1782, 0.5303, 0.707], ["O", 0.7997, 0.3584, 0.975], ["O", 0.6211, 0.8278, 0.4736], ["O", 0.7524, 0.125, 0.4102], ["O", 0.4085, 0.6006, 0.1258], ["O", 0.1235, 0.3469, 0.1965], ["O", 0.7157, 0.6767, 0.0234], ["O", 0.4161, 0.207, 0.9094], ["Ge", 0.2978, 0.4554, 0.7007], ["Ge", 0.1169, 0.6448, 0.6516], ["O", 0.8264, 0.134, 0.0315], ["O", 0.4484, 0.5415, 0.9163], ["O", 0.5999, 0.9315, 0.1061], ["O", 0.4661, 0.9786, 0.9426], ["O", 0.1128, 0.0153, 0.7189], ["Ge", 0.0134, 0.9341, 0.7895], ["O", 0.5283, 0.0518, 0.2621], ["Ge", 0.5362, 0.2419, 0.8302], ["Ge", 0.3373, 0.004, 0.002], ["O", 0.6557, 0.1972, 0.8946], ["Ge", 0.1896, 0.3928, 0.3111], ["O", 0.8554, 0.9377, 0.4515], ["Ge", 0.2843, 0.2625, 0.8825], ["O", 0.0384, 0.3917, 0.9756], ["O", 0.2991, 0.3937, 0.8316], ["O", 0.5982, 0.7849, 0.693], ["O", 0.101, 0.8477, 0.8678], ["Ge", 0.8594, 0.2039, 0.3401], ["O", 0.9074, 0.5369, 0.0774], ["O", 0.1396, 0.2051, 0.5756], ["Ge", 0.2287, 0.0688, 0.7746], ["O", 0.8736, 0.7561, 0.8761], ["O", 0.2292, 0.2087, 0.7664], ["O", 0.2182, 0.7385, 0.6053], ["O", 0.8109, 0.6695, 0.6983], ["Si", 0.0385, 0.9124, 0.178], ["O", 0.4571, 0.623, 0.3576], ["O", 0.4224, 0.527, 0.7024], ["Ge", 0.2649, 0.2626, 0.5266], ["O", 0.295, 0.7345, 0.214], ["O", 0.2322, 0.0493, 0.9171], ["Ge", 0.8636, 0.9705, 0.588], ["O", 0.3761, 0.1743, 0.5387], ["O", 0.0978, 0.4601, 0.3945], ["O", 0.2097, 0.2539, 0.0043], ["Si", 0.5061, 0.504, 0.805], ["O", 0.2449, 0.2852, 0.3867], ["O", 0.5075, 0.8434, 0.281], ["Ge", 0.3969, 0.4919, 0.0409], ["O", 0.7002, 0.5003, 0.1743], ["O", 0.217, 0.863, 0.4261], ["O", 0.042, 0.666, 0.3039], ["O", 0.0385, 0.6141, 0.5392]]}, "run_times": ["r²SCAN and HSE06 on the channel's crystal in our DFT code (4 atoms): 11 s on 16 vCPUs (Intel Xeon).", "melt, quench and vibrations of the glass with PET-MAD, 6 runs (120 atoms): 2,340 to 3,196 s each on 4 vCPUs (AMD EPYC).", "r²SCAN relaxation of the glass in our DFT code, 6 runs (120 atoms): 107 to 389 s each on 16 vCPUs (AMD EPYC, Intel Xeon).", "levels of the glass in our DFT code, once with HSE06 and twice with dielectric-dependent PBE0, 6 runs (120 atoms): 426 to 855 s each on 16 vCPUs (AMD EPYC, Intel Xeon).", "melt and quench of the insulator on the channel with PET-MAD, 10 runs (297 atoms): 1,102 to 2,751 s each on 16 vCPUs (AMD EPYC).", "r²SCAN relaxation of the stack in our DFT code, 10 runs (387 atoms): 268 to 694 s each on 16 vCPUs (AMD EPYC, Intel Xeon)."]}